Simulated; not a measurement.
{"formula": "LiAuI6", "space_group": "P-1", "property": "relaxed structure and formation energy", "method": {"name": "r²SCAN+rVV10", "program": "dft", "known_error": "On layered crystals in our tests, it missed measured formation enthalpies by 0.08 eV per atom and volumes by 1.9% on average. Its competing phases and elements may have used any of our builds. Put on one zero, their energies agreed within 0.13 meV per atom in nine of ten, but about one magnetic run in fifty ended in another state."}, "notes": ["The values with spin–orbit coupling rest on a further run, with no atom moved. All the others leave it out.", "The hull is built from a list of measured and predicted phases of these elements, in the same method. Most of those were relaxed by a learned potential and then loosely by DFT, which in a few left the potential's cell as it was.", "In our tests the cohesive energies of 22 transition metals missed by 0.4 eV per atom on average, and a compound carries its elements' errors in proportion.", "A label such as I1 counts that element's sites, in the structure's order.", "The formation energy is relative to bcc Li, fcc Au and solid I₂.", "Our list of phases has no other structure of this formula, so none was compared.", "With spin–orbit coupling a gap in r²SCAN+rVV10 is usually too narrow, so it needn't be nearer the real one than the gap without."], "caution": "Some of these results are doubtful; see the notes after them.", "structure": {"cell": {"a": 4.409, "b": 7.23, "c": 10.465, "alpha": 92.8, "beta": 96.11, "gamma": 95.4}, "sites": [["Li", "1a", 0, 0, 0], ["Au", "1e", 0.5, 0.5, 0], ["I", "2i", 0.0679, 0.31, 0.8332], ["I", "2i", 0.3986, 0.1123, 0.5935], ["I", "2i", 0.4875, 0.7869, 0.8486]], "relaxed_in": "r²SCAN+rVV10", "before_relaxation": {"source": "a guess, made by putting other elements into another crystal's structure, and relaxing or resizing it with learned potentials", "space_group": "P-1", "cell": {"a": 4.432, "b": 7.332, "c": 10.386, "alpha": 94.8, "beta": 99.48, "gamma": 91.07}, "sites": [["Li", "1a", 0, 0, 0], ["Au", "1e", 0.5, 0.5, 0], ["I", "2i", 0.0626, 0.3148, 0.8272], ["I", "2i", 0.3929, 0.1128, 0.5944], ["I", "2i", 0.4505, 0.7843, 0.8538]]}}, "values": {"formation_energy_eV_per_atom": -0.347, "energy_above_hull_meV_per_atom": 30, "cohesive_energy_eV_per_atom": 2.12, "band_gap_eV": 0.97, "gap_is_direct": false, "least_direct_gap_eV": 0.99, "density_g_per_cm3": 4.86, "volume_Å3_per_atom": 41.21, "magnetic_order": "none", "formation_energy_with_spin_orbit_eV_per_atom": -0.34, "band_gap_with_spin_orbit_eV": 0.81, "least_direct_gap_with_spin_orbit_eV": 0.92, "dimensions_of_bonding": 2, "is_polar": false, "nearest_neighbours_Å": {"Au–I": 2.67, "I–I": 2.76, "Li–I": 2.89}, "neighbours": {"Li": "6 I (2 at 2.89, 2 at 2.92 and 2 at 3.26 Å) [LiI₆ octahedron, uneven bonds, angles 82 to 98°]", "Au": "6 I (4 at 2.67 and 2 at 3.54 Å) [AuI₄ square]", "I1": "2 Au at 2.67 and 3.54 Å and 1 Li at 2.92 Å", "I2": "1 I at 2.76 Å", "I3": "1 Au at 2.67 Å and 2 Li at 2.89 and 3.26 Å"}, "lowest_mixture_of_other_formulas": [{"formula": "LiAuI4", "space_group": "P2_1/c", "share_of_atoms": 0.75, "formation_energy_eV_per_atom": -0.503, "structure_is_from": "the Materials Project"}, {"formula": "I2", "share_of_atoms": 0.25}], "energy_above_that_mixture_meV_per_atom": 30}, "notes_on_the_results": {"notes": ["DFT reaches this structure both by itself and after a learned potential has taken the relaxation's first steps. No distortion of lower symmetry was looked for, except any that an order of spins or orbitals brings, so the crystal may be unstable against one.", "Through its 6 I, Li shares edges with 2 Li and 4 Au. Through its 6 I, Au shares edges with 4 Li and 2 Au.", "The strongest bonds, judged by their lengths, form layers and separate I₂ groups, and the shortest contact between those is I–I at 3.36 Å.", "No moments survive from a start with parallel spins.", "The band gap is indirect, from a point near k = (−0.15, 0.45, 0.02) to the zone-boundary point k = (0, 0.5, 0). At their nearest, the two edges' k-points lie 0.22 Å⁻¹ apart. The least direct gap lies at a point near k = (−0.05, 0.5, 0.01). Here k is in the reciprocal axes of the conventional cell.", "In our tests on compounds of Rh, Ir, Pd, Pt or Au with oxygen or a halogen, so narrow a gap in r²SCAN+rVV10 was typically 45 to 65% narrower than HSE06's, which may itself be too wide."]}, "run_times": {"relaxation_and_ground_state": ["The learned potential PET-MAD, first guess at the structure, which DFT may not use (8 atoms): 14 s on 4 vCPUs (AMD EPYC).", "r²SCAN+rVV10 single point, 3 runs (8 atoms): from 16 s (20 k-points) to 38 s (30 k-points, spin-polarised) on 4 vCPUs (Intel Xeon), summing to 91 s.", "r²SCAN+rVV10 relaxation, 4 runs (8 atoms): from 5 s (30 k-points, 6 steps) to 51 s (126 k-points, 6 steps) on 16 vCPUs, summing to 77 s.", "r²SCAN+rVV10 single point with band energies (8 atoms, 30 k-points, bands at 86 k-points): 20 s on 16 vCPUs (Intel Xeon).", "r²SCAN+rVV10 single point with band energies, 2 runs (8 atoms, 30 k-points): 27 s (bands at 22 k-points) and 28 s (bands at 30 k-points) on 4 vCPUs (Intel Xeon).", "r²SCAN+rVV10+SOC single point with band energies, 2 runs (8 atoms, 20 k-points): 16 s (with a search for the band edges over many further k-points) and 20 s (bands at 14 k-points) on 16 vCPUs (Intel Xeon).", "Together these used 46 vCPU-minutes."]}}